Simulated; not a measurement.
{"formula": "Sc2Zn6Si3", "space_group": "P-62m", "property": "optical response and colour of a metal", "method": {"name": "r²SCAN", "program": "dft", "known_error": "In our tests on 21 metals, its reflectance near 633 nm missed the measured one by 4 percentage points in the median, but by 19 to 28 in copper, TiN and AuAl₂, and in an earlier test by 38 in VN."}, "notes": ["The spectrum is that of independent particles, without local fields or spin–orbit coupling. The free electrons' damping isn't calculated, but taken as 0.1 eV. The transitions between bands are smeared by 0.1 eV, and their lifetimes, which would smooth peaks and dips, are left out.", "A reflectance is a flat surface's at normal incidence, and the colour is that of its mirror reflection in daylight. They and ε are means over polarisations. The film is free-standing and has that mean ε, and the sunlight is AM1.5G. The sphere is far smaller than the wavelength, and a value for a range is a mean over photon energy. The dip is the lowest clear local minimum from 390 to 750 nm, and its place is only rough.", "The lowest plasmon is taken as the first energy at which ε₁ rises through zero with an ε₂ under 2, or under 5 if that zero is sharp. The strongest peak of energy loss can lie far higher. Over 8 eV ε₁ often grazes zero, so the plasmon can be many eV wide, and another zero could have counted. Its energy hasn't been tested against measurement."], "values": {"unscreened_plasma_energy_of_free_electrons_eV": 2.24, "least_unscreened_plasma_energy_over_polarisations_eV": 2.12, "polarisation_of_plasmon_and_onset": "along c", "lowest_plasmon_eV": 14.9, "interband_onset_eV": null, "reflectance_percent": {"450 nm": 57, "550 nm": 60, "633 nm": 56, "650 nm": 56}, "permittivity_at_633_nm": {"ε1": 14, "ε2": 30}, "dip_in_reflectance": {"wavelength_nm": 410, "reflectance_percent": 54}, "interband_ε2": {"0.5 eV": 15, "0.75 eV": 27, "1 eV": 24, "1.25 eV": 28, "1.5 eV": 32, "2 eV": 31, "3 eV": 20, "5 eV": 11}, "colour_CIELAB": {"L*": 81, "a*": -4, "b*": 1, "C*": 4}, "sunlight_absorbed_by_an_opaque_piece_percent": 43, "daylight_through_a_10_nm_film_percent": 12, "width_of_hyperbolic_range_eV": 0.0, "absorption_of_a_small_sphere_in_water_um2_per_um3": {"400 to 700 nm": 9.4, "700 to 1350 nm": 2.7}, "mean_interband_ε2_from_800_to_2500_nm": 27}, "structure": {"cell": {"a": 7.287, "c": 3.866}, "sites": [["Sc", "2c", "1/3", "2/3", 0], ["Zn", "3f", 0.1956, 0, 0], ["Zn", "3g", 0.7082, 0, 0.5], ["Si", "3g", 0.3863, 0, 0.5]], "relaxed_in": "r²SCAN", "starting_structure": "a calculated one from the Alexandria database"}, "ground_state": {"method": "r²SCAN", "program": "dft", "energy_above_hull_meV_per_atom": 47, "magnetic_order": "none"}, "notes_on_the_results": {"notes": ["The free electrons' plasma energy is 2.24 eV (2.1 across c and 2.5 along c). The plasmon is given for light polarised along c, where the crystal conducts best. That polarisation's ε₁ first rises through zero at 0.37 eV, but with an ε₂ of 15 that is too damped to count as a plasmon. The lowest zero that is sharp, or has little loss, is the plasmon at 14.90 eV.", "Up to 8 eV, the mean ε₂ of the transitions between bands has a local peak of 34 at 2.2 eV. For light polarised along c, the ε₂ of the transitions between bands is already over 1 at 0.3 eV, the lowest energy that is looked at, so no onset is given. A clear window, in which it stays under 1 just above the plasmon, is looked for only where the plasmon lies under 5 eV.", "At 633 nm, depending on the polarisation, it reflects 55% across c and 57% along c, a contrast of 2 points.", "The absorption of a small sphere of it in water has no strong, clear peak between 0.5 and 5 eV, but rises to 45 μm² per μm³ by 5 eV. The sphere's plasmon needs ε₁ near −3.5 and a small ε₂.", "From 2.89 eV to 3.38 eV, ε₁ is negative for one polarisation and positive for another, and that is the widest of several such stretches. But to count as hyperbolic it has to be larger in size than ε₂ in both, and no such range is 0.05 eV wide. Within that stretch it comes nearest at 3.28 eV, where ε is −3.6 + 24i across c and 3.2 + 21i along c."]}, "run_times": {"this_property": ["r²SCAN single point with independent-particle optics (11 atoms, 396 k-points, 118 bands, k·p interpolation between the k-points): 82 s on 4 vCPUs (AMD EPYC)."]}}